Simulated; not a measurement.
{"material": "amorphous Nb₀.₉Zr₀.₁O₂.₄₅ on GaN", "family": "amorphous insulators on GaN and silicon carbide", "design": {"channel": "GaN", "host": "Nb", "guest": "Zr", "share": 0.1, "nitrogen": 0}, "what": "one cell of amorphous Nb₀.₉Zr₀.₁O₂.₄₅", "formula": "Nb26Zr3O71", "method": "Quenched from the melt with the learned potential PET-MAD, which also gave the vibrations, and relaxed with its cell in r²SCAN (our DFT code). The gap with vibrations is from one snapshot, so its difference from the gap at rest is noisy. A gap is at Γ. It passes over one filled level for every 20 anions, and up to as many empty ones that are spread over fewer than ten atoms. Our DFT code is version 0.2.0, and VASP is version 6.6.1, in our patched build r10. PET-MAD gives forces in two ways, as the gradient of its energy and by a quicker direct prediction, which needn't agree with it. This cell was quenched with the gradient, and the glasses in the method's own check against measurements with the direct forces. The optical permittivity is from r²SCAN in VASP.", "check_against_measurements": {"summary": "Barriers for holes were compared with 18 photoemission values from three groups, mostly of simple oxides on GaN. A change of insulator within one group's values was 0.63 eV off, against 1.03 eV for predicting no change, but among the metal oxides alone it was hardly better than predicting no change. Barriers for electrons failed the same check (1.6 eV off, no better than no change), and oxynitrides, the interface's own dipole and the other properties are unchecked.", "properties": {"barrier for holes": {"bar": "missed, with an error in a change of 0.63 eV, where 0.5 was allowed and predicting no change gives 1.03", "least_change_taken_as_resolved": "0.65 eV"}}, "failed": {"barrier for electrons": "an error in a change of 1.63 eV, against a bar of 0.50 and 1.60 for predicting no change"}}, "known_limit": "Against 12 measured cases on GaN and SiC, ten of this method's conduction edges were within about 0.8 eV, as often high as low. MgO's was about 3 eV too low, and that of an oxide of Al and Ti 1.5 eV too high. So a change in the barrier for electrons between insulators was no better than predicting none.", "caveats": ["By our own rule, a cell is partly crystallised if its cations' strongest Bragg peak is over half a perfect crystal's. Glassy ones have 0.15 to 0.4 of it, and some lie between.", "The hybrid's gaps of these glasses can miss those of real films by about 2 eV either way. Silica's is 9.9 eV against a measured 8.9 (Afanas'ev and Stesmans, 2000), and MgO's barriers on GaN are 2.3 eV for holes and 0.1 for electrons, against a measured 1.2 and 2.8 (Supardan and colleagues, 2019)."], "quench_ps": 13.8, "partly_crystallised": false, "density_g_cm3": 4.147, "optical_permittivity_zz": 4.433, "gap_ev": {"r2scan": 3.401, "hse06": 4.425, "dielectric_dependent_pbe0": 4.971, "dielectric_dependent_pbe0_with_vibrations": 4.834}, "cations": {"Nb": {"anions_around": 5.538, "median_bond_angstrom": 1.953}, "Zr": {"anions_around": 6.0, "median_bond_angstrom": 2.088}}, "largest_force_left_ev_angstrom": 0.042, "structure_from_learned_potential": {"lattice_angstrom": [[11.756, 0.0, 0.0], [0.0, 11.756, 0.0], [0.0, 0.0, 11.756]], "sites_fractional": [["O", 0.6854, 0.3849, 0.4857], ["O", 0.3235, 0.0429, 0.345], ["O", 0.1535, 0.5254, 0.3822], ["Nb", 0.5632, 0.8456, 0.1547], ["Nb", 0.5899, 0.3538, 0.7026], ["O", 0.0055, 0.4233, 0.1737], ["O", 0.1166, 0.8451, 0.7092], ["Nb", 0.8314, 0.9532, 0.1327], ["O", 0.1226, 0.642, 0.8503], ["O", 0.1759, 0.0063, 0.5067], ["Nb", 0.1648, 0.6787, 0.4061], ["O", 0.7069, 0.4478, 0.1602], ["O", 0.1033, 0.8487, 0.3672], ["Nb", 0.2575, 0.4035, 0.4443], ["O", 0.2004, 0.9296, 0.1788], ["O", 0.831, 0.6651, 0.7859], ["O", 0.7688, 0.0835, 0.6052], ["O", 0.3079, 0.5597, 0.7776], ["O", 0.0058, 0.6853, 0.4492], ["O", 0.9551, 0.993, 0.034], ["Nb", 0.0648, 0.9616, 0.6192], ["Nb", 0.821, 0.5222, 0.7442], ["O", 0.9723, 0.06, 0.7039], ["O", 0.5548, 0.93, 0.0181], ["O", 0.7615, 0.9877, 0.8645], ["O", 0.3376, 0.3967, 0.9455], ["O", 0.1837, 0.0753, 0.7036], ["O", 0.4893, 0.8907, 0.2892], ["Nb", 0.7629, 0.9235, 0.5603], ["O", 0.7572, 0.3083, 0.7318], ["Zr", 0.3084, 0.1141, 0.5846], ["O", 0.6635, 0.503, 0.7358], ["Nb", 0.834, 0.4185, 0.4564], ["O", 0.22, 0.4593, 0.5917], ["Nb", 0.7913, 0.8438, 0.8651], ["Nb", 0.723, 0.2776, 0.1546], ["Nb", 0.351, 0.554, 0.6262], ["O", 0.21, 0.3345, 0.2924], ["O", 0.6362, 0.6962, 0.1746], ["Nb", 0.0631, 0.2957, 0.2627], ["O", 0.2134, 0.2835, 0.8119], ["O", 0.0418, 0.2159, 0.1179], ["Zr", 0.3964, 0.9491, 0.9542], ["Nb", 0.0936, 0.1828, 0.7895], ["Nb", 0.2338, 0.7798, 0.1165], ["Nb", 0.1746, 0.9981, 0.3244], ["O", 0.7824, 0.8119, 0.4402], ["O", 0.8048, 0.5291, 0.3406], ["O", 0.5266, 0.3063, 0.84], ["O", 0.9253, 0.2031, 0.8541], ["O", 0.4559, 0.6845, 0.6545], ["O", 0.4316, 0.0054, 0.5386], ["O", 0.2801, 0.2513, 0.4984], ["O", 0.6817, 0.9413, 0.2025], ["O", 0.2808, 0.6267, 0.0295], ["O", 0.8565, 0.3136, 0.0387], ["O", 0.9178, 0.935, 0.2631], ["Nb", 0.4925, 0.0219, 0.3935], ["Nb", 0.9262, 0.8035, 0.3708], ["O", 0.8456, 0.2555, 0.5249], ["O", 0.5816, 0.2311, 0.6046], ["Zr", 0.6801, 0.1936, 0.4669], ["O", 0.2429, 0.8672, 0.9356], ["O", 0.6102, 0.8706, 0.6026], ["O", 0.4338, 0.9089, 0.7945], ["O", 0.863, 0.5809, 0.0657], ["O", 0.5218, 0.1724, 0.3762], ["O", 0.6536, 0.0155, 0.4386], ["O", 0.8077, 0.1202, 0.1097], ["O", 0.3845, 0.486, 0.4504], ["O", 0.7918, 0.8296, 0.0347], ["O", 0.9568, 0.8387, 0.871], ["O", 0.9009, 0.4542, 0.8632], ["O", 0.8734, 0.7148, 0.2505], ["O", 0.5912, 0.2362, 0.1096], ["O", 0.972, 0.3461, 0.3812], ["O", 0.2378, 0.7078, 0.2584], ["O", 0.3719, 0.121, 0.9551], ["Nb", 0.9461, 0.4502, 0.0243], ["Nb", 0.3715, 0.2512, 0.8651], ["O", 0.4624, 0.4406, 0.6516], ["O", 0.8758, 0.4986, 0.5879], ["O", 0.3949, 0.8245, 0.0909], ["O", 0.0938, 0.7596, 0.047], ["Nb", 0.9496, 0.1512, 0.0083], ["O", 0.7452, 0.2497, 0.3106], ["Nb", 0.7644, 0.5944, 0.196], ["Nb", 0.8654, 0.2041, 0.6795], ["O", 0.2627, 0.6795, 0.5269], ["Nb", 0.2389, 0.5224, 0.9252], ["O", 0.9441, 0.928, 0.5155], ["O", 0.0888, 0.1282, 0.3125], ["O", 0.0104, 0.274, 0.6731], ["O", 0.383, 0.1817, 0.7228], ["Nb", 0.1051, 0.7912, 0.8773], ["O", 0.8133, 0.8611, 0.689], ["O", 0.6362, 0.7722, 0.8285], ["O", 0.1007, 0.4532, 0.9728], ["Nb", 0.5304, 0.8065, 0.7199], ["O", 0.0988, 0.1157, 0.9315]]}, "structure_after_r2scan": {"lattice_angstrom": [[11.944, 0.033, -0.545], [0.033, 10.991, 0.063], [-0.545, 0.063, 11.693]], "sites_fractional": [["O", 0.6939, 0.3983, 0.4188], ["O", 0.3064, 0.0396, 0.3463], ["O", 0.154, 0.4764, 0.388], ["Nb", 0.5622, 0.8627, 0.1461], ["Nb", 0.5807, 0.3214, 0.7287], ["O", 0.0255, 0.4489, 0.1786], ["O", 0.1234, 0.8304, 0.7196], ["Nb", 0.8484, 0.9236, 0.1272], ["O", 0.0906, 0.615, 0.8499], ["O", 0.1903, 0.0016, 0.5263], ["Nb", 0.1644, 0.6481, 0.3919], ["O", 0.7114, 0.4351, 0.161], ["O", 0.1176, 0.8331, 0.3838], ["Nb", 0.297, 0.3638, 0.4514], ["O", 0.1827, 0.9276, 0.1913], ["O", 0.7668, 0.6834, 0.7995], ["O", 0.7902, 0.0843, 0.575], ["O", 0.2841, 0.56, 0.7837], ["O", 0.0035, 0.6542, 0.3989], ["O", 0.971, 0.9747, 0.0405], ["Nb", 0.0767, 0.9587, 0.6291], ["Nb", 0.8014, 0.5439, 0.7371], ["O", 0.9891, 0.0584, 0.7149], ["O", 0.5425, 0.9202, 0.9965], ["O", 0.7972, 0.0356, 0.804], ["O", 0.3562, 0.4015, 0.9776], ["O", 0.194, 0.083, 0.727], ["O", 0.4955, 0.9411, 0.2685], ["Nb", 0.7443, 0.915, 0.5281], ["O", 0.7367, 0.2619, 0.7691], ["Zr", 0.3319, 0.0854, 0.6342], ["O", 0.6629, 0.4717, 0.7096], ["Nb", 0.8381, 0.4427, 0.4584], ["O", 0.2405, 0.4139, 0.5904], ["Nb", 0.7788, 0.8753, 0.8273], ["Nb", 0.7314, 0.2494, 0.1556], ["Nb", 0.342, 0.5431, 0.6439], ["O", 0.2346, 0.3105, 0.2979], ["O", 0.6244, 0.6999, 0.1613], ["Nb", 0.0756, 0.3269, 0.2849], ["O", 0.2279, 0.3026, 0.8267], ["O", 0.0485, 0.2165, 0.1535], ["Zr", 0.3788, 0.9378, 0.9329], ["Nb", 0.1024, 0.1972, 0.8078], ["Nb", 0.2279, 0.7877, 0.1199], ["Nb", 0.1556, 0.0029, 0.343], ["O", 0.791, 0.8247, 0.4074], ["O", 0.8057, 0.5716, 0.3346], ["O", 0.5464, 0.2994, 0.8876], ["O", 0.9392, 0.2084, 0.8732], ["O", 0.4408, 0.6937, 0.6593], ["O", 0.4395, 0.9771, 0.5475], ["O", 0.3437, 0.2071, 0.5084], ["O", 0.6983, 0.9398, 0.1845], ["O", 0.2592, 0.616, 0.0276], ["O", 0.8658, 0.316, 0.0482], ["O", 0.9634, 0.9538, 0.2707], ["Nb", 0.468, 0.0506, 0.3873], ["Nb", 0.9425, 0.813, 0.3641], ["O", 0.8218, 0.2994, 0.5664], ["O", 0.5787, 0.2362, 0.5946], ["Zr", 0.6834, 0.2116, 0.4634], ["O", 0.2247, 0.8622, 0.9394], ["O", 0.6108, 0.8239, 0.554], ["O", 0.396, 0.9372, 0.7585], ["O", 0.8563, 0.5844, 0.0645], ["O", 0.5132, 0.2014, 0.36], ["O", 0.6278, 0.0267, 0.4481], ["O", 0.8253, 0.1068, 0.1028], ["O", 0.4012, 0.4787, 0.4679], ["O", 0.7796, 0.8529, 0.9932], ["O", 0.9416, 0.8301, 0.8504], ["O", 0.8894, 0.4707, 0.8576], ["O", 0.8629, 0.764, 0.2117], ["O", 0.5992, 0.2046, 0.1068], ["O", 0.9529, 0.3635, 0.3825], ["O", 0.2374, 0.6882, 0.2567], ["O", 0.3701, 0.1138, 0.9676], ["Nb", 0.9459, 0.4537, 0.0207], ["Nb", 0.3932, 0.2621, 0.8964], ["O", 0.4572, 0.439, 0.6991], ["O", 0.8588, 0.5499, 0.5884], ["O", 0.3845, 0.8297, 0.0912], ["O", 0.0833, 0.7509, 0.0481], ["Nb", 0.9715, 0.1461, 0.0264], ["O", 0.751, 0.2012, 0.3078], ["Nb", 0.7553, 0.5952, 0.1842], ["Nb", 0.8582, 0.1892, 0.7065], ["O", 0.2475, 0.6582, 0.529], ["Nb", 0.2244, 0.5005, 0.9261], ["O", 0.9665, 0.9107, 0.5132], ["O", 0.0853, 0.1497, 0.3606], ["O", 0.999, 0.2849, 0.7004], ["O", 0.4133, 0.206, 0.7413], ["Nb", 0.0843, 0.7748, 0.8814], ["O", 0.8089, 0.8528, 0.662], ["O", 0.6157, 0.8653, 0.7785], ["O", 0.0943, 0.4183, 0.974], ["Nb", 0.5032, 0.8442, 0.6604], ["O", 0.1166, 0.1253, 0.9555]]}, "run_times": ["r²SCAN and HSE06 on the channel's crystal in our DFT code (4 atoms): 11 s on 16 vCPUs (Intel Xeon).", "melt and quench of the insulator on the channel with PET-MAD, 10 runs (284 atoms): 733 to 1,708 s each on 16 vCPUs (AMD EPYC, Intel Xeon).", "r²SCAN relaxation of the stack in our DFT code, 10 runs (374 atoms): 460 to 1,990 s each on 16 vCPUs (Intel Xeon).", "melt, quench and vibrations of the glass with PET-MAD, on its energy's gradient, 6 runs (100 atoms): 3,254 to 3,373 s each on 4 vCPUs (AMD EPYC).", "r²SCAN relaxation of the glass in our DFT code, 6 runs (100 atoms): 130 to 1,316 s each on 16 vCPUs (AMD EPYC, Intel Xeon).", "levels of the glass in our DFT code, once with HSE06 and twice with dielectric-dependent PBE0, 6 runs (100 atoms): 239 to 862 s each on 16 vCPUs (AMD EPYC, Intel Xeon)."]}